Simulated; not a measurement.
{"formula": "Rb2ScPuSe4", "space_group": "P2/m", "property": "band gap", "method": {"name": "HSE06, without phonons or spin–orbit coupling", "program": "dft", "known_error": "We have no test on such magnets, and in our tests on four magnetic dioxides of actinides HSE06 missed the measured gap by 0.3 eV on average."}, "notes": ["Spin–orbit coupling, which is left out, splits a partly filled f shell, and may change this gap markedly.", "The remaining notes are on the crystal's structure and ground state.", "A partly filled 5f shell has several states in r²SCAN, and a calculation can end in one that is up to 0.1 eV per atom above the lowest, with another gap and another ranking of the magnetic orders.", "r²SCAN puts the filled 5f levels of plutonium too high and the empty ones too low, so the real gap may be much wider than r²SCAN's.", "r²SCAN+rVV10 can choose the wrong magnetic order, or give one to a crystal that really has none."], "caution": "Some of these results are doubtful; see the notes after them.", "values": {"band_gap_eV": 1.74, "gap_type": "direct", "valence_top_at": "Γ", "conduction_bottom_at": "Γ", "least_direct_gap_eV": 1.74, "band_gap_with_spin_orbit_eV": null}, "structure": {"cell": {"a": 7.197, "b": 4.175, "c": 8.204, "beta": 106.93}, "sites": [["Rb", "1a", 0, 0, 0], ["Rb", "1e", 0.5, 0.5, 0], ["Sc", "1f", 0, 0.5, 0.5], ["Pu", "1g", 0.5, 0, 0.5], ["Se", "2m", 0.216, 0, 0.6902], ["Se", "2n", 0.2516, 0.5, 0.3039]], "relaxed_in": "r²SCAN+rVV10", "starting_structure": "a calculated one from the Alexandria database"}, "ground_state": {"method": "r²SCAN+rVV10", "program": "dft", "energy_above_hull_meV_per_atom": 17, "band_gap_eV": 0.53, "band_gap_with_spin_orbit_eV": 0.61, "magnetic_order": "ferromagnetic"}, "notes_on_the_results": {"notes": ["Both edges belong to the majority spin.", "HSE06's state is the lower of two that were found with the d or f orbitals filled differently, by 1 meV per atom.", "HSE06 with spin–orbit coupling isn't set up here for magnets. The change that the coupling makes in r²SCAN+rVV10 would leave a gap of 1.82 eV, but what it does to this partly filled shell there needn't hold in HSE06.", "The remaining notes are on the crystal's structure and ground state.", "The ground state's moments on plutonium are the spins alone, without the orbital moments that spin–orbit coupling brings. The real moments on plutonium, and their order, may be quite different, or they may vanish.", "The gap depends on the magnetic order: on the k-points of the final runs in r²SCAN+rVV10, an order with opposed spins at +1.6 meV per Pu has a gap about 0.4 eV wider than the given order's."]}, "run_times": {"this_property": ["HSE06 single point with band energies, 2 runs (8 atoms, 45 k-points, bands at 9 k-points, spin-polarised): 8.0 to 11 min each on 16 vCPUs (Intel Xeon).", "PBEsol+U single point, 2 runs (8 atoms, 12 k-points, spin-polarised): 10 to 19 s each on 4 vCPUs (Intel Xeon).", "PBEsol+U search for the lowest filling of the orbitals (8 atoms, 12 k-points, spin-polarised, light settings): 48 s on 4 vCPUs (Intel Xeon).", "Together these used 5.2 vCPU-hours."]}}